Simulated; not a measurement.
{"material": "amorphous Sn₅₉Mg₂₁Si₂₀ oxide", "family": "amorphous oxide semiconductors", "design": {"base": "Sn", "second": "Mg", "second_percent": 21, "third": "Si", "third_percent": 20, "fourth": null, "fourth_percent": 0}, "nominal_atomic_percent": {"Mg": 7.53, "O": 64.16, "Si": 7.17, "Sn": 21.15}, "method": "The learned potential PET-MAD-S 1.6 cooled 6 melts of about 99 atoms (starting temperature 3200 to 3700 K) at 70 to 81 K/ps, with its pressure corrected to DFT's, to 45% of their starting temperature, and then to 300 K in a few ps. r²SCAN+rVV10 then relaxed each glass's atoms and volume at 0 K. Springs kept the hot anions from pairing. So fast a quench leaves more disorder than a real glass has, and the composition may really crystallise or unmix. VASP then calculated the cells in r²SCAN+rVV10 at one k-point, without spin. A cell counts as relaxed if no force is over 0.15 eV/Å. A learned potential proposes how the ions follow a strain or a field, and directions in which it slides are pinned. That can leave one cell's modulus a fifth too high. The moduli are Voigt's averages, an upper bound. Neighbours are counted within 1.32 times the cation's usual distance to its three nearest anions, and their means are over the cations. The mean bond length averages each kind of bond's median. The formation energy is from the elements' crystals and molecules, whose runs had their own cutoff and k-meshes, with no correction. The electrons' responses are plain r²SCAN's. The spectrum is of independent electrons on a finer mesh, with the empty bands raised by HSE06's shift. Tauc's line is fitted where α is 30,000 to 200,000 per cm, and no gap is given where it ends well below the cells' lowest transitions. The index is at 633 nm, from ε∞ in a finite field, with that spectrum's dispersion.", "check_against_measurements": {"summary": "Against measurements on dense films and bulk glasses of oxides and oxynitrides, this method's mean error, and its root-mean-square error in a change, were: density 1% low and 5% (45 cases); Young's modulus 18% low and 21% (29 cases); index 1% high and 3% (34 cases); dielectric constant κ 3% low and 37% (76 cases); Tauc gap 13% low and 23% (31 cases, and 1 with no value). Over amorphous materials of all sorts, they were 1% high and 2% for 50 bond lengths, and 1% high and 13% for 53 coordination numbers. No formation energy or thermal conductivity was compared.", "properties": {"density": {"bar": "met", "least_change_taken_as_resolved": "12%"}, "Young's modulus": {"bar": "missed, with an error in a change of 21% (23% among films), against a bar of 11% and 64% for predicting no change", "least_change_taken_as_resolved": "26%"}, "refractive index": {"bar": "missed, with an error in a change of 4.1% among films, against a bar of 3.5% and 19% for predicting no change", "least_change_taken_as_resolved": "7%"}, "dielectric constant κ": {"bar": "missed, with an error in a change of 37% (45% among films), against a bar of 15% and 90% for predicting no change", "least_change_taken_as_resolved": "57%"}, "mean bond length": {"bar": "missed, with an error in a change of 2.7% among films, against a bar of 2% and 22% for predicting no change", "least_change_taken_as_resolved": "4%"}, "mean coordination number": {"bar": "missed, with an error in a change of 13% (15% among films), against a bar of 10% and 69% for predicting no change", "least_change_taken_as_resolved": "17%"}}}, "density_g_per_cm3": {"mean": 5.223, "standard_error": 0.04, "cells": 6}, "youngs_modulus_gpa": {"mean": 112.865, "standard_error": 8.296, "cells": 6}, "refractive_index": {"mean": 1.884, "standard_error": 0.004, "cells": 4}, "static_dielectric_constant": {"mean": 11.884, "standard_error": 0.29, "cells": 4}, "tauc_gap_ev": {"mean": 3.11, "standard_error": 0.048, "cells": 4}, "mean_coordination": {"mean": 5.347, "standard_error": 0.052, "cells": 6}, "mean_bond_length_angstrom": {"mean": 1.996, "standard_error": 0.004, "cells": 6}, "formation_energy_ev_per_atom": {"mean": -2.178, "standard_error": 0.009, "cells": 6}, "reuss_lower_bound_on_youngs_modulus_gpa": 103.689, "neighbours": {"Mg": {"O": {"number": 5.422, "median_distance_angstrom": 2.07}}, "O": {"Mg": {"number": 0.64, "median_distance_angstrom": 2.07}, "Si": {"number": 0.444, "median_distance_angstrom": 1.636}, "Sn": {"number": 1.906, "median_distance_angstrom": 2.055}}, "Si": {"O": {"number": 4.024, "median_distance_angstrom": 1.636}}, "Sn": {"O": {"number": 5.762, "median_distance_angstrom": 2.055}}}, "spectrum": {"note": "Near and below the gap it includes the defect states that so fast a quench leaves.", "photon_energy_ev": [2.1, 2.6, 3.1, 3.6, 4.1, 4.6, 5.1, 5.6, 6.1], "epsilon_2": [0.0, 0.0, 0.024, 0.129, 0.354, 0.664, 0.947, 1.248, 1.457]}, "notes_on_the_results": {"remarks": ["HSE06's highest filled and lowest empty levels at Γ, which may be a defect's, lie 3.32, 3.00, 2.77, 2.76 eV apart in the cells. It puts the six levels on each side of the gap 1.15 eV further apart, on average, than r²SCAN does.", "Tauc's line is fitted to the cells' mean r²SCAN spectrum of independent electrons, raised by that much, where α is 30,000 to 200,000 cm⁻¹. α first reaches 10,000 cm⁻¹ at 3.55 eV and 100,000 cm⁻¹ at 4.90 eV.", "The cells' own indices are 1.879, 1.880, 1.883, 1.896, and those cells' mean density is 5.209 g/cm³."]}, "run_times": ["melt and quench on the learned potential PET-MAD-S 1.6 (with VASP's single points, to correct its pressure), 6 runs (98 to 100 atoms): 1,893 to 3,497 s each on 16 vCPUs (AMD EPYC, Intel Xeon).", "r²SCAN+rVV10 relaxation in VASP, 6 runs (98 to 100 atoms): 267 to 1,116 s each on 16 vCPUs (AMD EPYC, Intel Xeon).", "r²SCAN response to a field in VASP, 4 runs (98 to 100 atoms): 1,711 to 2,300 s each on 16 vCPUs (AMD EPYC, Intel Xeon).", "r²SCAN+rVV10 force constants in VASP, 4 runs (98 to 100 atoms): 704 to 1,062 s each on 16 vCPUs (AMD EPYC).", "r²SCAN+rVV10 elastic constants in VASP, 6 runs (98 to 100 atoms): 780 to 2,091 s each on 16 vCPUs (AMD EPYC, Intel Xeon).", "HSE06 levels in VASP, 4 runs (98 to 100 atoms): 190 to 316 s each on 16 vCPUs (AMD EPYC).", "r²SCAN optical spectrum in VASP, 4 runs (98 to 100 atoms): 877 to 1,789 s each on 16 vCPUs (AMD EPYC, Intel Xeon)."]}